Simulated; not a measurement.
{"formula": "TbRuB2", "space_group": "Pnma", "property": "optical response and colour of a metal", "method": {"name": "r²SCAN", "program": "our DFT code", "known_error": "In our tests on 21 metals, its reflectance near 633 nm missed the measured one by 4 percentage points in the median, but by 19 to 28 in copper, TiN and AuAl₂, and in an earlier test by 38 in VN."}, "notes": ["The spectrum is that of independent particles, without local fields or spin–orbit coupling. The free electrons' damping isn't calculated, but taken as 0.1 eV. The transitions between bands are smeared by 0.1 eV, and their lifetimes, which would smooth peaks and dips, are left out.", "A reflectance is a flat surface's at normal incidence, and the colour is that of its mirror reflection in daylight. They and ε are means over polarisations. The film is free-standing and has that mean ε, and the sunlight is AM1.5G. The sphere is far smaller than the wavelength, and a value for a range is a mean over photon energy. The dip is the lowest clear local minimum from 390 to 750 nm, and its place is only rough.", "The 4f electrons of Tb are held in the core, so every transition from or to them is missing.", "The lowest plasmon is taken as the first energy at which ε₁ rises through zero with an ε₂ under 2, or under 5 if that zero is sharp. The strongest peak of energy loss can lie far higher. Over 8 eV ε₁ often grazes zero, so the plasmon can be many eV wide, and another zero could have counted. Its energy hasn't been tested against measurement.", "The remaining notes are on the crystal's structure and ground state.", "Tb is calculated as trivalent, with its 4f electrons held in the core, so their moment and levels are left out. Its PAW file is pslibrary's, regenerated with an added f projector that was set by agreement with VASP."], "values": {"unscreened_plasma_energy_of_free_electrons_eV": 2.36, "least_unscreened_plasma_energy_over_polarisations_eV": 2.2, "polarisation_of_plasmon_and_onset": "along b", "lowest_plasmon_eV": 19.12, "interband_onset_eV": null, "reflectance_percent": {"450 nm": 42, "550 nm": 51, "633 nm": 52, "650 nm": 52}, "permittivity_at_633_nm": {"ε1": 7.8, "ε2": 24}, "dip_in_reflectance": {"wavelength_nm": 450, "reflectance_percent": 42}, "interband_ε2": {"0.5 eV": 40, "0.75 eV": 22, "1 eV": 18, "1.25 eV": 20, "1.5 eV": 23, "2 eV": 24, "3 eV": 15, "5 eV": 9.9}, "colour_CIELAB": {"L*": 76, "a*": 0, "b*": 8, "C*": 8}, "sunlight_absorbed_by_an_opaque_piece_percent": 50, "daylight_through_a_10_nm_film_percent": 24, "width_of_hyperbolic_range_eV": 0.0, "absorption_of_a_small_sphere_in_water_um2_per_um3": {"400 to 700 nm": 13, "700 to 1350 nm": 4.5}, "mean_interband_ε2_from_800_to_2500_nm": 23}, "structure": {"cell": {"a": 5.899, "b": 5.318, "c": 6.364}, "sites": [["Tb", "4c", 0.0092, 0.25, 0.1624], ["Ru", "4c", 0.1827, 0.25, 0.6822], ["B", "8d", 0.1295, 0.5847, 0.4598]], "relaxed_in": "r²SCAN", "starting_structure": "a calculated one from the Materials Project"}, "ground_state": {"method": "r²SCAN", "program": "our DFT code", "energy_above_hull_meV_per_atom": 3, "magnetic_order_without_4f_moments": "none"}, "notes_on_the_results": {"notes": ["The free electrons' plasma energy is 2.36 eV (2.4 along a, 2.5 along b and 2.2 along c). The plasmon is given for light polarised along b, where the crystal conducts best. That polarisation's ε₁ first rises through zero at 0.61 eV, but with an ε₂ of 28 that is too damped to count as a plasmon. The lowest zero that is sharp, or has little loss, is the plasmon at 19.12 eV.", "Up to 8 eV, the mean ε₂ of the transitions between bands has a local peak of 24 at 2.0 eV. For light polarised along b, the ε₂ of the transitions between bands is already over 1 at 0.3 eV, the lowest energy that is looked at, so no onset is given. A clear window, in which it stays under 1 just above the plasmon, is looked for only where the plasmon lies under 5 eV.", "At 633 nm, depending on the polarisation, it reflects 48% along a, 56% along b and 53% along c, a contrast of 8 points.", "The absorption of a small sphere of it in water has no strong, clear peak between 0.5 and 5 eV, but rises to 48 μm² per μm³ by 5 eV. The sphere's plasmon needs ε₁ near −3.5 and a small ε₂.", "From 5.59 eV to 7.53 eV, ε₁ is negative for one polarisation and positive for another, and that is the widest of several such stretches. But to count as hyperbolic it has to be larger in size than ε₂ in both, and no such range is 0.05 eV wide. Within that stretch it comes nearest at 6.52 eV, where ε is −1.2 + 7.0i along a, 0.79 + 7.2i along b and −0.48 + 8.2i along c."]}, "run_times": {"this_property": ["Our DFT code, r²SCAN single point with independent-particle optics (16 atoms, 300 k-points, 104 empty bands): 47 min on 4 vCPUs (AMD EPYC)."]}}